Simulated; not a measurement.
{"formula": "Cs3Rb3Te2Se4", "space_group": "P-62m", "property": "spin–orbit splittings at the band edges", "method": {"name": "r²SCAN with spin–orbit coupling", "program": "dft", "known_error": "In our tests on 11 semiconductors with no atom heavier than tellurium, r²SCAN's split-off energies were typically 5% under the measured ones (in Carrier and Wei, arXiv:cond-mat/0403409), while its gaps are usually too narrow, and its spin splittings have had only one test against measurement (Sakano et al., arXiv:1205.3005)."}, "notes": ["The bands, and so the gap, were made self-consistent with spin–orbit coupling, with no atom moved.", "The remaining notes are on the crystal's structure and ground state.", "Without spin–orbit coupling, a narrow gap in r²SCAN+rVV10 of a compound of Sb, Te, Hg or Tl can be too wide as well as too narrow.", "With spin–orbit coupling a gap in r²SCAN+rVV10 is usually too narrow, so it needn't be nearer the real one than the gap without."], "structure": {"cell": {"a": 9.648, "c": 6.528}, "sites": [["Cs", "3f", 0.3693, 0, 0], ["Rb", "3g", 0.6694, 0, 0.5], ["Te", "2e", 0, 0, 0.2138], ["Se", "4h", "1/3", "2/3", 0.3153]], "relaxed_in": "r²SCAN+rVV10", "starting_structure": "a calculated one from the Open Quantum Materials Database"}, "values": {"r²SCAN_gap_without_the_coupling_eV": 0.95, "r²SCAN_gap_with_the_coupling_eV": 0.75, "valence_top_at": "Γ", "conduction_bottom_at": "A", "valence_spin_splitting_meV": 0, "valence_spin_splitting_coefficient_α_eV_Å": "under 0.05", "conduction_spin_splitting_meV": 0, "conduction_spin_splitting_coefficient_α_eV_Å": "under 0.05"}, "ground_state": {"method": "r²SCAN+rVV10", "program": "dft", "energy_above_hull_meV_per_atom": 32, "magnetic_order": "none"}, "notes_on_the_results": {"notes": ["Without the coupling, neither edge is a threefold level that lies clear of the other bands, so no split-off energy is given.", "Spins at the valence edge: the band's two branches lie within 1 meV of each other. Near Γ they have no splitting that is linear in k, or one with a coefficient under 0.05 eV Å. The fit gives about 0.024, which is too small to be resolved here.", "Spins at the conduction edge: the band's two branches lie within 1 meV of each other. Near A they have no splitting that is linear in k, or one with a coefficient under 0.05 eV Å."]}, "run_times": {"this_property": ["r²SCAN single point, 2 runs (12 atoms): 9 s (36 k-points) and 12 s (96 k-points) on 4 vCPUs (AMD EPYC).", "r²SCAN single point with band energies (12 atoms, 80 k-points, bands at 35 k-points): 9 s on 16 vCPUs (AMD EPYC).", "r²SCAN single point with band energies (12 atoms, 80 k-points, bands at 6 k-points): 12 s on 4 vCPUs (AMD EPYC).", "r²SCAN+SOC single point with band energies (12 atoms, 36 k-points, with a search for the band edges over many further k-points): 35 s on 16 vCPUs (AMD EPYC).", "Together these used 14 vCPU-minutes."]}}